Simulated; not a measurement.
{"formula": "Ni4Pd5Ag", "space_group": "P4/mmm", "property": "Bader charges", "method": {"name": "r²SCAN, with Bader's analysis of the density", "program": "our DFT code", "known_error": "In our tests on over 100 crystals, our DFT code's and VASP's mean charges of an element differed by 0.01 e in the median, and by about 0.3 e at most, in perchlorates, where our DFT code's match a calculation with all the electrons."}, "notes": ["Sites are numbered by element in the order of the structure's list, and are given only where an element's atoms differ by 0.05 e or more.", "A Bader charge is not an oxidation state: in a salt it's usually smaller, and in an alloy it also counts how the atoms share the space.", "Our own script averages the atoms' charges, and gives any maximum of the density on a bond between two like atoms of a non-metal or metalloid to those atoms.", "Electrons between the atoms, as in an electride, count as an atom's unless the density has a maximum there.", "The remaining notes are on the crystal's structure and ground state.", "r²SCAN can give a metal moments that are too large, or that the real one lacks, and can choose the wrong order."], "caution": "The crystal's structure or ground state is in some doubt; see the notes after the results.", "values": {"mean_charges_e": {"Ni": 0.29, "Pd": -0.25, "Ag": 0.1}, "charges_of_unlike_sites_e": {"Pd1": -0.27, "Pd2": -0.28, "Pd3": -0.21}, "mean_basin_volumes_Å3": {"Ni": 10.8, "Pd": 15.3, "Ag": 15.4}}, "structure": {"cell": {"a": 2.73, "c": 18.162}, "sites": [["Ni", "2g", 0, 0, 0.0959], ["Ni", "2g", 0, 0, 0.2886], ["Pd", "1c", 0.5, 0.5, 0], ["Pd", "2h", 0.5, 0.5, 0.1927], ["Pd", "2h", 0.5, 0.5, 0.3829], ["Ag", "1b", 0, 0, 0.5]], "relaxed_in": "r²SCAN", "starting_structure": "a calculated one from the Alexandria database"}, "ground_state": {"method": "r²SCAN", "program": "our DFT code", "energy_above_hull_meV_per_atom": 48, "magnetic_order": "ferromagnetic", "kind_of_order_is_decided_in_this_method": false}, "notes_on_the_results": {"notes": ["The remaining notes are on the crystal's structure and ground state.", "The magnetic order is undecided, since the lowest states are too close to rank with confidence."]}, "run_times": {"this_property": ["Our DFT code, r²SCAN single point with Bader charges (10 atoms, 1,024 k-points, spin-polarised): 36 s on 16 vCPUs (AMD EPYC)."]}}